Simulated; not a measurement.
{"formula": "Rh14CuAl", "space_group": "P4/mmm", "property": "relaxed structure and formation energy", "method": {"name": "r²SCAN", "program": "dft", "known_error": "On alloys and other crystals with few anions or none in our tests, it missed measured formation enthalpies by 0.05 eV per atom and volumes by 1.5% on average. Its competing phases and elements may have used any of our builds. Put on one zero, their energies agreed within 0.13 meV per atom in nine of ten, but about one magnetic run in fifty ended in another state."}, "notes": ["A learned potential took the relaxation's first steps, and DFT finished it. No distortion of lower symmetry was looked for, except any that an order of spins or orbitals brings, so the crystal may be unstable against one.", "The hull is built from a list of measured and predicted phases of these elements, in the same method. Most of those were relaxed by a learned potential and then loosely by DFT, which in a few left the potential's cell as it was.", "In our tests the cohesive energies of 22 transition metals missed by 0.4 eV per atom on average, and a compound carries its elements' errors in proportion.", "The states at the Fermi level are averaged over about 0.1 eV.", "A label such as Rh1 counts that element's sites, in the structure's order.", "The formation energy is relative to fcc Rh, fcc Cu and fcc Al.", "Our list of phases has no other structure of this formula, so none was compared."], "structure": {"cell": {"a": 5.357, "c": 7.588}, "sites": [["Rh", "1a", 0, 0, 0], ["Rh", "1c", 0.5, 0.5, 0], ["Rh", "2e", 0, 0.5, 0.5], ["Rh", "2f", 0, 0.5, 0], ["Rh", "8r", 0.2501, 0.2501, 0.249], ["Cu", "1b", 0, 0, 0.5], ["Al", "1d", 0.5, 0.5, 0.5]], "relaxed_in": "r²SCAN", "before_relaxation": {"source": "a calculated one from the Alexandria database", "space_group": "P4/mmm", "cell": {"a": 5.423, "c": 7.689}, "sites": [["Rh", "1a", 0, 0, 0], ["Rh", "1c", 0.5, 0.5, 0], ["Rh", "2e", 0, 0.5, 0.5], ["Rh", "2f", 0, 0.5, 0], ["Rh", "8r", 0.2504, 0.2504, 0.2492], ["Cu", "1b", 0, 0, 0.5], ["Al", "1d", 0.5, 0.5, 0.5]]}}, "values": {"formation_energy_eV_per_atom": -0.105, "energy_above_hull_meV_per_atom": 47, "cohesive_energy_eV_per_atom": 5.33, "band_gap_eV": 0.0, "states_at_fermi_level_per_eV_per_atom": 1.27, "unenhanced_sommerfeld_coefficient_mJ_per_K2_per_mol_of_atoms": 2.99, "density_g_per_cm3": 11.67, "volume_Å3_per_atom": 13.61, "magnetic_order": "none", "dimensions_of_bonding": 3, "is_polar": false, "nearest_neighbours_Å": {"Rh–Rh": 2.67, "Rh–Al": 2.68, "Rh–Cu": 2.68}, "neighbours": {"Rh1, Rh2 and Rh4": "12 Rh at 2.67 to 2.68 Å [cuboctahedron]", "Rh3": "2 Cu at 2.68 Å, 2 Al at 2.68 Å and 8 Rh at 2.69 Å [cuboctahedron]", "Rh5": "10 Rh (1 at 2.67, 7 at 2.68 and 2 at 2.69 Å), 1 Al at 2.69 Å and 1 Cu at 2.69 Å [cuboctahedron]", "Cu": "12 Rh (4 at 2.68 and 8 at 2.69 Å) [cuboctahedron]", "Al": "12 Rh (4 at 2.68 and 8 at 2.69 Å) [cuboctahedron]"}, "shortest_distances_of_other_pairs_Å": {"Cu–Al": 3.79}, "lowest_mixture_of_other_formulas": [{"formula": "Rh", "share_of_atoms": 0.792}, {"formula": "Rh4CuAl3", "space_group": "R-3m", "share_of_atoms": 0.167, "formation_energy_eV_per_atom": -0.917, "structure_is_by_analogy": true}, {"formula": "Cu", "share_of_atoms": 0.042}], "energy_above_that_mixture_meV_per_atom": 47}, "notes_on_the_results": {"notes": ["No lower state came from starting with parallel or opposed spins."]}, "run_times": {"relaxation_and_ground_state": ["The learned potential PET-MAD, first guess at the structure, which DFT may not use (16 atoms): 15 s on 4 vCPUs (Intel Xeon).", "r²SCAN single point, 16 runs (16 atoms): from 21 s (216 k-points, light settings) to 2.5 min (216 k-points, spin-polarised, light settings) on 4 vCPUs (Intel Xeon), summing to 20 min.", "r²SCAN single point, 4 runs: from 24 s (16 atoms, 216 k-points, spin-polarised, light settings) to 57 s (32 atoms, 108 k-points, spin-polarised, light settings) on 16 vCPUs, summing to 2.6 min.", "r²SCAN relaxation, 2 runs (16 atoms, 4 steps): 14 s (245 k-points) and 14 s (972 k-points) on 16 vCPUs.", "r²SCAN single point with band energies (16 atoms, 216 k-points, bands at 100 k-points): 21 s on 16 vCPUs (Intel Xeon).", "Together these used 2.3 vCPU-hours."]}}